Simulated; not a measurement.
{"series": "Core levels of the products of the adsorption of fluorinating gases on Si(110), with one H on each top Si atom", "what_changes": "the gas", "about": "These values are gathered from the members' own records, and the series may have further members that aren't given here. A pair of members is compared in the methods that have both. The methods disagree on it if two put it in opposite orders, each by more than any stated margin, and it's otherwise too close to tell if one is within that margin. Signs are counted likewise. A percentage is null where the mean size is within the margin. Agreement between methods doesn't show that they're right.", "quantities": [{"quantity": "F 1s binding energy from the clean face's vacuum level, in eV", "methods_and_checks": ["Plane-wave PAW DFT in VASP 6.6.1, as the difference of total energies with and without a core hole, corrected on a surface for the hole's periodic images. Each functional takes the same structure, which r²SCAN+rVV10 in our DFT code relaxed, mostly from a learned potential's proposal. Each element's binding energies are tied to one measured line, so the functionals' agreement on their size shows little, and it's their changes between members that test them. The runs have a frozen core, and on our test molecules r²SCAN's 2p shifts of Al, Si, P and S were on average 6 to 7% larger than all-electron PySCF's, by up to 0.6 eV, and some metals' were off by as large a share or more. A small shift whose initial- and final-state parts nearly cancel can be off by a larger one. A member with unlike atoms of an element gives the sort that its note names. Unless the quantity names an element, that atom can be of another element from one member to the next, as the one that binds comes first. Outside metals each face has its own zero, its vacuum level, so a change of binding energy between faces includes that of their potentials, and spectra wouldn't show it as it stands. Members can differ in their site and coverage, and their own records have the known errors."], "members": [{"member": "F2", "note": "1s of F, bonded to Si of the surface", "r²SCAN": 690.59, "HSE06": 690.5, "PBEsol": 690.55}, {"member": "NF3", "note": "1s of F, bonded to Si of the surface", "r²SCAN": 690.44, "HSE06": 690.35, "PBEsol": 690.37}, {"member": "ClF3", "note": "1s of F, bonded to Si of the surface", "r²SCAN": 691.23, "HSE06": 691.15, "PBEsol": 691.16}, {"member": "XeF2", "note": "1s of F, bonded to Si of the surface; its sort is unchecked against measurements", "r²SCAN": 690.07, "HSE06": 689.96, "PBEsol": 690.01}], "agreement": {"margin": 0.1, "all methods": {"on_each_member's_sign": {"agree": 4, "disagree": 0}, "on_each_pair's_order": {"agree": 6, "disagree": 0}}, "HSE06 against r²SCAN": {"on_each_member's_sign": {"agree": 4, "disagree": 0}, "on_each_pair's_order": {"agree": 6, "disagree": 0}, "mean_difference": -0.0925, "mean_absolute_difference_as_percent_of_the_mean_size": 0.0, "mean_absolute_difference_in_changes_between_members_as_percent_of_their_mean_size": 2.5}, "PBEsol against r²SCAN": {"on_each_member's_sign": {"agree": 4, "disagree": 0}, "on_each_pair's_order": {"agree": 6, "disagree": 0}, "mean_difference": -0.06, "mean_absolute_difference_as_percent_of_the_mean_size": 0.0, "mean_absolute_difference_in_changes_between_members_as_percent_of_their_mean_size": 2.8}}}, {"quantity": "shift of the named atom's line from the free molecule's, in eV", "methods_and_checks": ["Plane-wave PAW DFT in VASP 6.6.1, as the difference of total energies with and without a core hole, corrected on a surface for the hole's periodic images. Each functional takes the same structure, which r²SCAN+rVV10 in our DFT code relaxed, mostly from a learned potential's proposal. Each element's binding energies are tied to one measured line, so the functionals' agreement on their size shows little, and it's their changes between members that test them. The runs have a frozen core, and on our test molecules r²SCAN's 2p shifts of Al, Si, P and S were on average 6 to 7% larger than all-electron PySCF's, by up to 0.6 eV, and some metals' were off by as large a share or more. A small shift whose initial- and final-state parts nearly cancel can be off by a larger one. A member with unlike atoms of an element gives the sort that its note names. Unless the quantity names an element, that atom can be of another element from one member to the next, as the one that binds comes first. Outside metals each face has its own zero, its vacuum level, so a change of binding energy between faces includes that of their potentials, and spectra wouldn't show it as it stands. Members can differ in their site and coverage, and their own records have the known errors."], "members": [{"member": "F2", "note": "1s of F, bonded to Si of the surface; counted from free F2's F bonded to F", "r²SCAN": -6.16, "HSE06": -6.23, "PBEsol": -6.29}, {"member": "NF3", "note": "1s of F, bonded to Si of the surface; counted from free NF3's F bonded to N", "r²SCAN": -4.35, "HSE06": -4.5, "PBEsol": -4.4}, {"member": "ClF3", "note": "2p3/2 of Cl, bonded to Si of the surface; counted from free ClF3's Cl bonded to 3 F", "r²SCAN": -9.07, "HSE06": -9.45, "PBEsol": -8.9}, {"member": "XeF2", "note": "1s of F, bonded to Si of the surface; counted from free XeF2's F bonded to Xe; its sort is unchecked against measurements", "r²SCAN": -1.28, "HSE06": -1.26, "PBEsol": -1.46}], "agreement": {"margin": 0.1, "all methods": {"on_each_member's_sign": {"agree": 4, "disagree": 0}, "on_each_pair's_order": {"agree": 6, "disagree": 0}}, "HSE06 against r²SCAN": {"on_each_member's_sign": {"agree": 4, "disagree": 0}, "on_each_pair's_order": {"agree": 6, "disagree": 0}, "mean_difference": -0.145, "mean_absolute_difference_as_percent_of_the_mean_size": 3.0, "mean_absolute_difference_in_changes_between_members_as_percent_of_their_mean_size": 5.1}, "PBEsol against r²SCAN": {"on_each_member's_sign": {"agree": 4, "disagree": 0}, "on_each_pair's_order": {"agree": 6, "disagree": 0}, "mean_difference": -0.0475, "mean_absolute_difference_as_percent_of_the_mean_size": 2.5, "mean_absolute_difference_in_changes_between_members_as_percent_of_their_mean_size": 4.5}}}, {"quantity": "shift from the substrate's own line, of a surface atom that the species has changed, in eV", "methods_and_checks": ["Plane-wave PAW DFT in VASP 6.6.1, as the difference of total energies with and without a core hole, corrected on a surface for the hole's periodic images. Each functional takes the same structure, which r²SCAN+rVV10 in our DFT code relaxed, mostly from a learned potential's proposal. Each element's binding energies are tied to one measured line, so the functionals' agreement on their size shows little, and it's their changes between members that test them. The runs have a frozen core, and on our test molecules r²SCAN's 2p shifts of Al, Si, P and S were on average 6 to 7% larger than all-electron PySCF's, by up to 0.6 eV, and some metals' were off by as large a share or more. A small shift whose initial- and final-state parts nearly cancel can be off by a larger one. A member with unlike atoms of an element gives the sort that its note names. Unless the quantity names an element, that atom can be of another element from one member to the next, as the one that binds comes first. Outside metals each face has its own zero, its vacuum level, so a change of binding energy between faces includes that of their potentials, and spectra wouldn't show it as it stands. Members can differ in their site and coverage, and their own records have the known errors."], "members": [{"member": "F2", "note": "2p3/2 of surface Si bonded to 2 Si, and to 2 F of the species", "r²SCAN": 2.45, "HSE06": 2.46, "PBEsol": 2.23}, {"member": "NF3", "note": "2p3/2 of surface Si bonded to 3 Si, and to F of the species", "r²SCAN": 1.24, "HSE06": 1.25, "PBEsol": 1.12}, {"member": "ClF3", "note": "2p3/2 of surface Si bonded to Si, and to 3 F of the species", "r²SCAN": 3.62, "HSE06": 3.62, "PBEsol": 3.28}, {"member": "XeF2", "note": "2p3/2 of surface Si bonded to 3 Si, and to F of the species; its sort is unchecked against measurements", "r²SCAN": 1.14, "HSE06": 1.13, "PBEsol": 1.01}], "agreement": {"margin": 0.1, "all methods": {"on_each_member's_sign": {"agree": 4, "disagree": 0}, "on_each_pair's_order": {"agree": 5, "disagree": 0, "too_close_to_tell": 1}}, "HSE06 against r²SCAN": {"on_each_member's_sign": {"agree": 4, "disagree": 0}, "on_each_pair's_order": {"agree": 5, "disagree": 0, "too_close_to_tell": 1}, "mean_difference": 0.0025, "mean_absolute_difference_as_percent_of_the_mean_size": 0.4, "mean_absolute_difference_in_changes_between_members_as_percent_of_their_mean_size": 0.8}, "PBEsol against r²SCAN": {"on_each_member's_sign": {"agree": 4, "disagree": 0}, "on_each_pair's_order": {"agree": 5, "disagree": 0, "too_close_to_tell": 1}, "mean_difference": -0.203, "mean_absolute_difference_as_percent_of_the_mean_size": 9.6, "mean_absolute_difference_in_changes_between_members_as_percent_of_their_mean_size": 8.7}}}]}